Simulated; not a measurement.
{"material": "Cu₃Au(111) on TiO₂(001) (anatase structure)", "family": "metal films on oxides and halides", "design": {"metal": "Cu3Au(111)", "substrate": "anatase(001)"}, "interface": "Cu₃Au(111) on TiO₂(001) (anatase structure)", "metal_structure": "L1₂", "model": "A clean film on a clean face, at 0 K. It is strained to a common cell with at least six of its atoms to a layer, and never to a smaller one or a multiple of that, even where the two lattices match, so it usually meets the face at many different sites. The work of adhesion is the work to part them, or twice the metal's surface energy if that is less. The contact angle follows from it by the Young–Dupré equation.", "method": "r²SCAN+rVV10 with PAW at 450 eV, in the DFT code. The learned potential PET-MAD searched for the face's reconstruction and the film's placing, and DFT relaxed the lowest that it found, with the ceramic's lower half held and the film's outer layers rigid. There is no dipole correction. Each material's crystal and surface energy, and an insulator's band edges, were calculated once beforehand, and aren't among this design's timed runs.", "check_against_measurements": {"summary": "The work of adhesion was compared with published wetting, mostly read at second hand (Harding 1970, Ogino 1973, Li 1992, Gladkikh 2015, and others). Nearly all is of liquid drops, whose works were divided by 0.78, the median ratio of the liquids' measured tensions to the calculated surface energies. On 46 pairs, changes were 0.73 J/m² off, against 0.84 for predicting none, but changes of substrate alone were no better than predicting none, and Fe, Co and Ni on silica came out about 1 J/m² too low. So the least change is supported only for a change of metal. A single contact angle, fitted to all pairs, does better, at 0.60. Pairs that reacted in the laboratory were left out, though some are allowed here, such as Ti on MgO. The angle was not scored, and the height and the barrier are unchecked. Three pairs that were found later, on Y₂O₃ and BaTiO₃, were missed by 0.4 to 0.6 J/m², and leave those figures nearly as they are. Only 16 of the listed crystals were compared, so the rest are unchecked, as are films of Sb, Bi and compounds.", "properties": {"work of adhesion": {"bar": "missed, with an error in a change of 0.73 J/m² where at most 0.45 was allowed, and 73% of signs right where 80% were needed", "least_change_taken_as_resolved": "0.8 J/m²"}}, "failed": {"a work of adhesion's change between two substrates": "an error in a change of 0.68 J/m², against a bar of 0.45 and 0.60 for predicting no change"}}, "warnings": ["A barrier below about 1 eV may be no barrier at all, since r²SCAN's Fermi level stops near its own conduction edge, which lies up to 0.8 eV below HSE06's.", "There is no Hubbard U, and no spin unless the metal is a magnet, so electrons that pass to the oxide's cations are poorly described.", "The film is perfectly ordered, and none of its elements is let gather at a face. Its contact angle is only formal."], "work_of_adhesion_J_per_m2": 0.98, "work_to_part_J_per_m2": 0.98, "work_to_part_before_sides_relax_J_per_m2": 1.45, "work_to_part_by_PET_MAD_J_per_m2": 0.76, "given_back_as_sides_relax_J_per_m2": {"film": 0.07, "ceramic": 0.4}, "contact_angle_degrees": 113, "metal_surface_energy_J_per_m2": 1.63, "ceramic_surface_energy_mean_of_both_faces_J_per_m2": 1.35, "first_layer_above_highest_ceramic_atom_angstrom": 1.28, "first_layer_to_nearest_ceramic_atom": {"Au–O": {"least_angstrom": 2.81, "mean_angstrom": 3.04, "film_atoms": 3, "film_atoms_near_the_least": 2, "near_means_within_angstrom": 0.35}, "Au–Ti": {"least_angstrom": 2.77, "mean_angstrom": 3.11, "film_atoms": 3, "film_atoms_near_the_least": 2, "near_means_within_angstrom": 0.35}, "Cu–O": {"least_angstrom": 1.96, "mean_angstrom": 2.45, "film_atoms": 9, "film_atoms_near_the_least": 5, "near_means_within_angstrom": 0.35}, "Cu–Ti": {"least_angstrom": 2.96, "mean_angstrom": 3.25, "film_atoms": 9, "film_atoms_near_the_least": 5, "near_means_within_angstrom": 0.35}}, "in_the_top_angstrom_of_a_cell_of_the_bare_face": "2 O and 1 Ti", "area_angstrom2": 71.3, "film_principal_strains": [0.0161, -0.0223], "angle_as_laid_between_film_shortest_in_plane_bond_and_face_shortest_repeat_degrees": 14.0, "k_mesh": [5, 2, 1], "electron_barrier_with_HSE06_edges_eV": 0.15, "ceramic_HSE06_gap_on_its_mesh_eV": 3.67, "barrier_range_over_the_middle_atoms_eV": 0.43, "barrier_definition": "The bulk's HSE06 conduction edge, lined up on the electrostatic potential at the slab's middle atoms, less the slab's r²SCAN+rVV10 Fermi level. The range is the span of those atoms' line-ups. That span is between single sites of a thin, relaxed slab, and isn't the mean's error. In 173 test designs the innermost atoms alone moved the mean by at most about 0.25 eV.", "bulk_HSE06_and_r2SCAN_edges_seconds_on_16_CPUs": 140, "crystals": ["Cu₃Au is indexed in Pm-3m, with a = 3.716 Å, as DFT relaxed it. It started from the Crystallography Open Database's entry 9013496, which PET-MAD relaxed first."], "structure_relaxed_by_PET_MAD": {"cell_angstrom": [[3.776, 3.776, 0.0], [-7.551, 11.327, 0.0], [0.0, 0.0, 27.893]], "elements": ["O", "O", "O", "O", "O", "Ti", "Ti", "Ti", "Ti", "Ti", "O", "O", "O", "O", "O", "O", "O", "O", "O", "O", "Ti", "Ti", "Ti", "Ti", "Ti", "O", "O", "O", "O", "O", "O", "O", "O", "O", "O", "Ti", "Ti", "Ti", "Ti", "Ti", "O", "O", "O", "O", "O", "O", "O", "O", "O", "O", "Ti", "Ti", "Ti", "Ti", "Ti", "O", "O", "O", "O", "O", "Cu", "Cu", "Cu", "Cu", "Cu", "Cu", "Cu", "Cu", "Cu", "Au", "Au", "Au", "Cu", "Cu", "Cu", "Cu", "Cu", "Cu", "Cu", "Cu", "Cu", "Au", "Au", "Au", "Cu", "Cu", "Cu", "Cu", "Cu", "Cu", "Cu", "Cu", "Cu", "Au", "Au", "Au", "Cu", "Cu", "Cu", "Cu", "Cu", "Cu", "Cu", "Cu", "Cu", "Au", "Au", "Au"], "positions_angstrom": [[-3.775, 9.238, 5.5], [-3.775, 13.013, 5.5], [0.001, 1.686, 5.5], [0.001, 5.462, 5.5], [0.001, 9.238, 5.5], [-3.775, 7.588, 6.056], [-3.775, 11.364, 6.056], [0.001, 0.037, 6.056], [0.001, 3.813, 6.056], [0.001, 7.588, 6.056], [-1.887, 7.357, 6.418], [-1.887, 11.133, 6.418], [-5.663, 11.133, 6.418], [1.888, 3.582, 6.418], [-1.887, 3.582, 6.418], [-3.775, 7.643, 7.98], [-3.775, 11.419, 7.98], [0.0, 0.092, 7.98], [0.0, 3.867, 7.98], [0.0, 7.643, 7.98], [-1.887, 7.518, 8.373], [-1.887, 11.294, 8.373], [-5.662, 11.294, 8.373], [1.889, 3.743, 8.373], [-1.887, 3.743, 8.373], [-1.888, 9.439, 8.784], [-5.664, 9.439, 8.784], [1.888, 1.888, 8.784], [1.888, 5.664, 8.784], [-1.888, 5.664, 8.784], [-1.871, 7.575, 10.383], [-1.858, 11.33, 10.362], [-5.769, 11.3, 10.364], [1.792, 3.75, 10.397], [-1.793, 3.787, 10.396], [-1.825, 9.425, 10.737], [-5.692, 9.414, 10.734], [-5.775, 13.178, 10.758], [1.853, 5.632, 10.756], [-1.815, 5.638, 10.744], [-3.767, 9.497, 11.124], [-3.838, 13.125, 11.158], [-0.074, 1.832, 11.214], [0.013, 5.883, 11.173], [-3.702, 5.738, 11.181], [-1.828, 9.589, 12.701], [-5.676, 9.325, 12.714], [-5.746, 12.865, 12.733], [1.78, 5.421, 12.771], [-1.797, 5.662, 12.805], [-3.771, 9.444, 13.008], [-3.835, 12.929, 13.042], [-0.097, 1.317, 13.165], [0.006, 6.077, 13.18], [-3.735, 5.9, 13.098], [-3.576, 7.692, 13.57], [-3.746, 11.182, 13.76], [-3.933, 14.67, 13.698], [-0.189, 2.369, 14.619], [0.043, 7.789, 13.617], [-6.384, 14.12, 15.976], [-1.517, 12.795, 16.023], [-7.763, 19.123, 15.72], [-5.215, 18.506, 15.894], [-3.897, 13.466, 16.035], [-10.29, 19.703, 15.894], [-4.584, 16.016, 16.022], [-3.328, 10.979, 15.766], [-5.844, 21.059, 15.943], [-7.142, 16.626, 15.832], [-2.032, 15.348, 16.005], [-8.401, 21.598, 15.909], [-5.702, 17.066, 18.086], [-4.374, 12.039, 18.099], [-6.94, 22.087, 18.085], [-8.194, 17.695, 18.058], [-3.134, 16.444, 18.135], [-1.892, 11.384, 18.086], [-7.562, 15.205, 18.092], [-2.506, 13.931, 18.137], [-8.816, 20.16, 18.035], [-6.31, 19.56, 18.029], [-5.047, 14.57, 18.105], [-3.755, 9.521, 18.058], [-4.856, 20.035, 20.247], [-3.598, 15.001, 20.247], [-9.891, 21.294, 20.247], [-6.115, 15.63, 20.247], [-1.081, 14.372, 20.247], [-7.373, 20.665, 20.247], [-6.744, 18.148, 20.247], [-5.486, 13.113, 20.247], [-8.003, 23.182, 20.247], [-4.227, 17.518, 20.248], [-2.968, 12.484, 20.248], [-9.261, 18.777, 20.248], [-6.534, 14.162, 22.393], [-1.5, 12.904, 22.393], [-7.793, 19.196, 22.393], [-5.276, 18.567, 22.393], [-4.017, 13.533, 22.393], [-10.31, 19.826, 22.393], [-4.647, 16.05, 22.393], [-3.388, 11.016, 22.393], [-5.905, 21.084, 22.393], [-7.164, 16.679, 22.393], [-2.13, 15.421, 22.393], [-8.422, 21.713, 22.393]]}, "structure_relaxed_by_DFT": {"cell_angstrom": [[3.776, 3.776, 0.0], [-7.551, 11.327, 0.0], [0.0, 0.0, 27.893]], "elements": ["O", "O", "O", "O", "O", "Ti", "Ti", "Ti", "Ti", "Ti", "O", "O", "O", "O", "O", "O", "O", "O", "O", "O", "Ti", "Ti", "Ti", "Ti", "Ti", "O", "O", "O", "O", "O", "O", "O", "O", "O", "O", "Ti", "Ti", "Ti", "Ti", "Ti", "O", "O", "O", "O", "O", "O", "O", "O", "O", "O", "Ti", "Ti", "Ti", "Ti", "Ti", "O", "O", "O", "O", "O", "Cu", "Cu", "Cu", "Cu", "Cu", "Cu", "Cu", "Cu", "Cu", "Au", "Au", "Au", "Cu", "Cu", "Cu", "Cu", "Cu", "Cu", "Cu", "Cu", "Cu", "Au", "Au", "Au", "Cu", "Cu", "Cu", "Cu", "Cu", "Cu", "Cu", "Cu", "Cu", "Au", "Au", "Au", "Cu", "Cu", "Cu", "Cu", "Cu", "Cu", "Cu", "Cu", "Cu", "Au", "Au", "Au"], "positions_angstrom": [[-3.775, 9.238, 5.5], [-3.775, 13.013, 5.5], [0.001, 1.686, 5.5], [0.001, 5.462, 5.5], [0.001, 9.238, 5.5], [-3.775, 7.588, 6.056], [-3.775, 11.364, 6.056], [0.001, 0.037, 6.056], [0.001, 3.813, 6.056], [0.001, 7.588, 6.056], [-1.887, 7.357, 6.418], [-1.887, 11.133, 6.418], [-5.663, 11.133, 6.418], [1.888, 3.582, 6.418], [-1.887, 3.582, 6.418], [-3.775, 7.643, 7.98], [-3.775, 11.419, 7.98], [0.0, 0.092, 7.98], [0.0, 3.867, 7.98], [0.0, 7.643, 7.98], [-1.887, 7.518, 8.373], [-1.887, 11.294, 8.373], [-5.662, 11.294, 8.373], [1.889, 3.743, 8.373], [-1.887, 3.743, 8.373], [-1.888, 9.439, 8.784], [-5.664, 9.439, 8.784], [1.888, 1.888, 8.784], [1.888, 5.664, 8.784], [-1.888, 5.664, 8.784], [-1.885, 7.563, 10.366], [-1.855, 11.325, 10.352], [-5.745, 11.302, 10.354], [1.821, 3.752, 10.38], [-1.836, 3.779, 10.378], [-1.833, 9.456, 10.752], [-5.693, 9.448, 10.747], [-5.763, 13.217, 10.764], [1.851, 5.676, 10.761], [-1.832, 5.676, 10.757], [-3.773, 9.49, 11.139], [-3.825, 13.124, 11.17], [-0.06, 1.83, 11.197], [-0.005, 5.797, 11.175], [-3.726, 5.701, 11.19], [-1.849, 9.561, 12.706], [-5.679, 9.367, 12.726], [-5.738, 12.919, 12.74], [1.802, 5.49, 12.752], [-1.819, 5.699, 12.805], [-3.771, 9.449, 13.022], [-3.826, 12.961, 13.056], [-0.085, 1.356, 13.145], [0.008, 6.075, 13.196], [-3.746, 5.89, 13.115], [-3.632, 7.675, 13.541], [-3.737, 11.206, 13.736], [-3.942, 14.721, 13.693], [-0.207, 2.362, 14.636], [0.052, 7.779, 13.648], [-6.369, 14.128, 15.944], [-1.505, 12.797, 16.016], [-7.759, 19.134, 15.753], [-5.215, 18.521, 15.894], [-3.884, 13.456, 16.04], [-10.264, 19.732, 15.931], [-4.588, 16.003, 15.983], [-3.313, 10.976, 15.739], [-5.832, 21.085, 15.969], [-7.144, 16.633, 15.83], [-2.022, 15.345, 16.004], [-8.374, 21.61, 15.913], [-5.689, 17.07, 18.051], [-4.383, 12.043, 18.095], [-6.937, 22.096, 18.083], [-8.184, 17.694, 18.064], [-3.144, 16.454, 18.096], [-1.897, 11.392, 18.06], [-7.564, 15.195, 18.061], [-2.507, 13.939, 18.122], [-8.812, 20.177, 18.049], [-6.308, 19.562, 18.029], [-5.045, 14.574, 18.077], [-3.76, 9.532, 18.046], [-4.854, 20.03, 20.202], [-3.596, 14.996, 20.202], [-9.888, 21.289, 20.202], [-6.113, 15.625, 20.202], [-1.079, 14.366, 20.202], [-7.371, 20.659, 20.202], [-6.742, 18.142, 20.202], [-5.484, 13.108, 20.202], [-8.001, 23.176, 20.202], [-4.225, 17.513, 20.202], [-2.966, 12.479, 20.202], [-9.259, 18.772, 20.202], [-6.532, 14.157, 22.348], [-1.498, 12.898, 22.348], [-7.791, 19.191, 22.348], [-5.274, 18.562, 22.348], [-4.015, 13.528, 22.348], [-10.308, 19.82, 22.348], [-4.644, 16.045, 22.348], [-3.386, 11.01, 22.348], [-5.903, 21.079, 22.348], [-7.162, 16.674, 22.348], [-2.127, 15.415, 22.348], [-8.42, 21.708, 22.348]]}, "run_times": ["search of a film's placings with PET-MAD (108 atoms): 146 s on 16 vCPUs (AMD EPYC).", "r²SCAN+rVV10 relaxation of a slab, 5 runs (48 to 108 atoms): 31 to 197 s each on 16 vCPUs (AMD EPYC, Intel Xeon).", "r²SCAN+rVV10 levels of a slab (108 atoms): 114 s on 16 vCPUs (AMD EPYC)."]}